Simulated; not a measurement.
{"fragment": "AlFI", "formula": "AlFI", "face": "NiAl(100)", "about": "Part of a network of reactions for the thermal atomic layer deposition of NiAl on itself. The slab was cut from the crystal at rev-vdW-DF2's lattice (a = 2.881 Å), and is 8.6 Å thick, with its lowest 57% of atoms held and Al outermost. In rev-vdW-DF2 its surface energy is 26% above that of the lowest face that was tried, (110), at chemical potentials midway between those of the film's equilibria with its two neighbouring solids. In rev-vdW-DF2's tests of this slab with Cl, CO and an adatom, a finer k-mesh than the energies' moved an energy of adsorption by up to 0.02 eV (1.4%), a wider cell (where the site was the same) by 0.007 eV (0.4%), and more held layers by 0.03 eV (1.9%), where the percentages are of those energies' mean size.", "method": "Plane-wave PAW DFT. rev-vdW-DF2 made the structures and vibrations, from starts that learned potentials proposed, and r²SCAN+rVV10, optB88-vdW and RPBE are single points on those structures. optB88-vdW is close kin to rev-vdW-DF2, so their agreement shows little, and RPBE has no dispersion, so it binds large fragments too weakly. A star marks what is adsorbed. Each fragment is alone in its cell on a clean face, where a film that grows is crowded and rough. Energies are electronic, with no zero-point energy unless they say so. The slab is Al48Ni36, with its lowest 48 atoms held, in a cell of 1.00 nm² by 25 Å, with a dipole correction. Its k-mesh is 2×2 shifted for structures and 3×3 shifted for energies, which are extrapolated from a Gaussian smearing of 0.2 eV. Each energy had a search for lower electronic states. rev-vdW-DF2's also tested for a magnet, and the other methods have spin only where it found one. Free molecules and solids were relaxed in rev-vdW-DF2 too, in cells and meshes of their own, and each method has one cutoff for them and the slab. Atoms count as bonded within 1.22 times the sum of their covalent radii plus 0.1 Å, and hollows of different stacking aren't told apart. Wavenumbers are with the slab held still, so by the reduced mass the stretch of a bond to one of its atoms is too low, by up to about half where that atom is much the lighter.", "search": "The learned potential PET-MAD relaxed 112 starts, which were made by docking it at random sites. It then tried 64 changes to the lowest. Another learned potential relaxed 144 more starts. DFT relaxed 5 of the proposed structures.", "known_errors": ["Against 9 binding energies of H, O and small molecules on Ru, Rh and Ir, derived from measurements, the mean absolute error was 0.33 eV (29% of the mean size) in rev-vdW-DF2, 0.49 (43%) in r²SCAN+rVV10, 0.33 (29%) in optB88-vdW and 0.29 (25%) in RPBE. In rev-vdW-DF2, all of them were too strong. RPBE's error is mostly that of NH₃ and two alkanes, which it binds too weakly or not at all. In rev-vdW-DF2, 7 differences between them of over 0.2 eV (0.61 on average) were 25% off, and 100% had the right sign. So rev-vdW-DF2 missed our pass mark (0.2 eV and 25%, with differences under 50% off and 85% right in sign). Trends between faces are barely tested. No measured case had a halogen, a precursor or a large ligand, or was on Mo or a compound.", "In all 26 whole reactions that were checked against tabulated enthalpies (of metal halides, carbonyls and RuO₄), all four methods put the way from the gaseous precursor to the film too far uphill, by a mean 1.6 to 1.9 eV a molecule (47% to 57% of the mean size). Their spread doesn't show this error, and how it's shared among the steps is unknown.", "A random 75 early fragments were searched again, about three times as hard and from another seed. In rev-vdW-DF2 that found a state over 0.1 eV lower (3% of a mean formation energy) in 6 of them, by at most 0.8 eV. The larger ones among them had had about 50 to 65 starts on PET-MAD, where later ones have 112."], "first_starts_that_became_something_else_on_PET-MAD": {"AlF* + I*": 38, "AlI* + F*": 2}, "formation_energy_eV": {"reaction": "Al(solid) + HF(g) + HI(g) → AlFI* + H2(g)", "rev-vdW-DF2": -3.98, "r²SCAN+rVV10": -4.08, "optB88-vdW": -4.23, "RPBE": -3.4, "range": "0.83 eV, 21% of their mean size (0.25 eV without RPBE)", "signs": "agree"}, "in_rev-vdW-DF2": {"bonded": "Al to 2 Al; I to 1 Al", "bonds_to_the_slab_Å": {"Al1–Al(s)": [2.59, 2.63], "I3–Al(s)": [2.71]}, "own_bonds_Å": {"Al1–F2": 1.67, "Al1–I3": 2.83}, "bader_charge_e": -0.75, "bader_charges_e": {"Al1": 0.87, "F2": -0.89, "I3": -0.73}, "work_function_eV": {"clean": 4.22, "with_it": 4.91}, "largest_move_of_a_slab_atom_Å": 0.12, "poses_and_their_eV_above_it_on_the_structures_mesh": [["Al to 2 Al; I to 1 Al", 0.0], ["Al to 4 Al; F to 1 Al", 0.02], ["Al to 4 Al; F to 1 Al; I to 1 Al", 0.09]], "structure_Å": "Al1 0.00 0.00 2.22; F2 -0.43 -0.43 3.78; I3 2.25 1.65 2.70; Al(s) -1.42 0.65 0.11; Al(s) 0.97 -1.04 0.05; Al(s) 2.52 1.40 0.02"}, "doubts": ["Some of these results are doubtful; see the notes after them."], "notes_on_the_results": {"doubts": ["In DFT 1 of its 5 starts didn't stay whole, and the lowest of those became AlF* + I*, so this minimum may be a high and short-lived one, whose energy is no guide to how strongly the face binds it."]}, "run_times": ["a search for a fragment's poses with the learned potential PET-MAD (87 atoms): 768 s on 16 vCPUs (Intel Xeon).", "relaxations with a learned potential, and not DFT (87 atoms): 20 s on one shared H100.", "rev-vdW-DF2 relaxation of a slab, 6 runs (84 to 87 atoms): 47 to 272 s each on 16 vCPUs (AMD EPYC, Intel Xeon).", "rev-vdW-DF2 single point on a slab, with a search for lower electronic states, 4 runs (84 to 87 atoms): 25 to 516 s each on 16 vCPUs (AMD EPYC, Intel Xeon).", "r²SCAN+rVV10 single point on a slab, with a search for lower electronic states, 2 runs (84 to 87 atoms): 105 to 214 s each on 16 vCPUs (AMD EPYC, Intel Xeon).", "optB88-vdW single point on a slab, with a search for lower electronic states, 2 runs (84 to 87 atoms): 37 to 62 s each on 16 vCPUs (AMD EPYC, Intel Xeon).", "RPBE single point on a slab, with a search for lower electronic states, 2 runs (84 to 87 atoms): 36 to 58 s each on 16 vCPUs (Intel Xeon).", "rev-vdW-DF2 force constants of an adsorbate by finite differences in the DFT code (87 atoms): 188 s on 16 vCPUs (AMD EPYC)."]}